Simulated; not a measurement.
{"material": "amorphous Al₀.₇Ti₀.₃O₁.₆₅ on Ge", "family": "amorphous insulators on silicon, germanium and other cubic channels", "design": {"channel": "Ge", "host": "Al", "guest": "Ti", "share": 0.3, "nitrogen": 0}, "what": "one periodic stack of amorphous Al₀.₇Ti₀.₃O₁.₆₅ and Ge(001), with two interfaces", "formula": "Al38Ti16Ge88O105", "method": "A stack is periodic, with two abrupt interfaces on Ge(001), and has no native oxide, interlayer, hydrogen or fixed charge. The insulator has just enough extra anions to take the electrons of the faces' cut bonds. The insulator was melted and quenched between the faces by the learned potential PET-MAD, with every mass set to 25 u, under restraints that keep the channel whole, its back bonds free of anions, the anions apart and the film unpolarised. Then r²SCAN relaxed it for up to about eight steps at one k-point, with the channel's inner planes held, and lined up the two sides by the potentials at their atoms. The insulator's edges are medians over 6 cells of the glass alone, which PET-MAD quenched and r²SCAN relaxed. They are from PBE0 with 1/ε∞ of exact exchange, in one snapshot of PET-MAD's zero-point and 300 K vibrations. The channel's edges are HSE06's at r²SCAN's lattice, with the valence edge raised as spin–orbit coupling raises r²SCAN's. The code is our DFT code, but for the channel's lattice and spin–orbit shift and the glass's ε∞, which are VASP's.", "check_against_measurements": {"summary": "This method failed its check, against internal photoemission from one group on 12 channels and photoemission from seven groups on silicon. Between channels, a change in the insulator's conduction edge over the channel's valence edge was 0.68 eV off (root mean square), where 0.5 was allowed and predicting no change gives 0.70. A change of insulator was 0.69 eV off for electrons, against 0.64, and 0.87 for holes, against 0.92. Without silica, both were about twice as far off as predicting no change. Against internal photoemission, the conduction edges of insulators other than silica lay 0.5 eV too low on silicon, on average, and 0.5 eV too high on germanium. Barriers for holes were 0.7 eV too high on average, and Al₂O₃'s and HfO₂'s on silicon 0.9 to 2.3 eV too high. Nine of the alloy channels weren't compared, SiGe among them. The channel's gap, which the barrier for electrons subtracts, is unchecked, as are the density, the permittivity and the bonds.", "properties": {}}, "caveats": ["The potential feels no long-range field, and it sets where the ions near the interface end up, and so the interface's dipole. Melting eight pairs again in r²SCAN moved their mean barriers by up to 0.7 eV, and the standard errors leave that out.", "A stack has a gap if r²SCAN gives it over 0.3 eV at its one k-point. The others are averaged in, and the mean is unsound if they are the majority.", "By our own rule, a cell is partly crystallised if its cations' strongest Bragg peak is over half a perfect crystal's. Glassy ones have 0.15 to 0.4 of it, and some lie between.", "The hybrid's gaps of these glasses can miss those of real films by about 2 eV either way. Silica's is 9.9 eV against a measured 8.9 (Afanas'ev and Stesmans, 2000)."], "against_photoemission": "This very pair wasn't compared. In the check's Al₂O₃ on Ge, the insulator's conduction edge over the channel's valence edge is 0.58 eV above one group's measured value, and the barrier for holes is 0.48 eV above what follows from that group's gap of the insulator. This design may miss by another amount.", "this_stack": {"electron_barrier_ev": 2.579, "hole_barrier_ev": 2.857, "r2scan_gap_at_one_k_point_ev": 0.831}, "mean_of_all_stacks": {"electron_barrier_ev": 2.019, "hole_barrier_ev": 3.42, "percent_with_a_gap": 90.0}, "partly_crystallised": false, "strongest_bragg_peak_of_the_cations": 0.18, "mean_atom_of_the_channel_faces": {"bonds_to_insulator_anions": 2.0, "bonds_to_insulator_cations": 0.0, "bonds_along_the_face": 0.0, "share_with_under_four_bonds": 0.0}, "largest_force_left_ev_angstrom": 0.064, "quench_ps": 13.8, "structure_from_learned_potential": {"lattice_angstrom": [[11.361, 0.0, 0.0], [0.0, 11.361, 0.0], [0.0, 0.0, 32.11]], "sites_fractional": [["Ge", 0.9935, 0.9877, 0.4516], ["Ge", 0.2917, 0.275, 0.4406], ["Ge", 0.0117, 0.5181, 0.4334], ["Ge", 0.2296, 0.7208, 0.4412], ["Ge", 0.5107, 0.9998, 0.4329], ["Ge", 0.7227, 0.2018, 0.4527], ["Ge", 0.4942, 0.4792, 0.4297], ["Ge", 0.7802, 0.7779, 0.4395], ["Ge", 0.1318, 0.3697, 0.399], ["Ge", 0.3788, 0.1267, 0.395], ["Ge", 0.1244, 0.876, 0.4021], ["Ge", 0.3738, 0.6234, 0.3947], ["Ge", 0.6364, 0.3521, 0.3989], ["Ge", 0.8786, 0.1234, 0.4046], ["Ge", 0.6367, 0.8747, 0.3934], ["Ge", 0.8752, 0.631, 0.3938], ["Ge", 0.0001, 0.2479, 0.3568], ["Ge", 0.2473, 0.9999, 0.3555], ["Ge", 0.0037, 0.7565, 0.3533], ["Ge", 0.2469, 0.498, 0.3529], ["Ge", 0.5035, 0.2477, 0.352], ["Ge", 0.7593, 0.0061, 0.3537], ["Ge", 0.5021, 0.7502, 0.3535], ["Ge", 0.7475, 0.4957, 0.3551], ["Ge", 0.125, 0.125, 0.3096], ["Ge", 0.375, 0.375, 0.3096], ["Ge", 0.125, 0.625, 0.3096], ["Ge", 0.375, 0.875, 0.3096], ["Ge", 0.625, 0.125, 0.3096], ["Ge", 0.875, 0.375, 0.3096], ["Ge", 0.625, 0.625, 0.3096], ["Ge", 0.875, 0.875, 0.3096], ["Ge", 0.0, 0.0, 0.2654], ["Ge", 0.25, 0.25, 0.2654], ["Ge", 0.0, 0.5, 0.2654], ["Ge", 0.25, 0.75, 0.2654], ["Ge", 0.5, 0.0, 0.2654], ["Ge", 0.75, 0.25, 0.2654], ["Ge", 0.5, 0.5, 0.2654], ["Ge", 0.75, 0.75, 0.2654], ["Ge", 0.125, 0.375, 0.2211], ["Ge", 0.375, 0.125, 0.2211], ["Ge", 0.125, 0.875, 0.2211], ["Ge", 0.375, 0.625, 0.2211], ["Ge", 0.625, 0.375, 0.2211], ["Ge", 0.875, 0.125, 0.2211], ["Ge", 0.625, 0.875, 0.2211], ["Ge", 0.875, 0.625, 0.2211], ["Ge", 0.0, 0.25, 0.1769], ["Ge", 0.25, 0.0, 0.1769], ["Ge", 0.0, 0.75, 0.1769], ["Ge", 0.25, 0.5, 0.1769], ["Ge", 0.5, 0.25, 0.1769], ["Ge", 0.75, 0.0, 0.1769], ["Ge", 0.5, 0.75, 0.1769], ["Ge", 0.75, 0.5, 0.1769], ["Ge", 0.125, 0.125, 0.1327], ["Ge", 0.375, 0.375, 0.1327], ["Ge", 0.125, 0.625, 0.1327], ["Ge", 0.375, 0.875, 0.1327], ["Ge", 0.625, 0.125, 0.1327], ["Ge", 0.875, 0.375, 0.1327], ["Ge", 0.625, 0.625, 0.1327], ["Ge", 0.875, 0.875, 0.1327], ["Ge", 0.9949, 0.0051, 0.0917], ["Ge", 0.2512, 0.2484, 0.0899], ["Ge", 0.9961, 0.5017, 0.0833], ["Ge", 0.2509, 0.7447, 0.0877], ["Ge", 0.5082, 0.996, 0.0846], ["Ge", 0.7483, 0.2551, 0.0847], ["Ge", 0.4979, 0.5067, 0.0865], ["Ge", 0.7453, 0.7557, 0.0843], ["Ge", 0.1249, 0.3593, 0.0433], ["Ge", 0.3817, 0.132, 0.0461], ["Ge", 0.1178, 0.8762, 0.0523], ["Ge", 0.3724, 0.6268, 0.0383], ["Ge", 0.6287, 0.3959, 0.04], ["Ge", 0.8789, 0.1217, 0.0435], ["Ge", 0.6164, 0.8675, 0.0309], ["Ge", 0.8711, 0.6391, 0.0367], ["Ge", 0.0381, 0.2018, 0.9974], ["Ge", 0.2437, 0.0021, 0.0121], ["Ge", 0.9965, 0.7883, 0.9969], ["Ge", 0.2603, 0.4704, 0.9996], ["Ge", 0.4855, 0.2763, 0.0016], ["Ge", 0.7836, 0.9809, 0.9953], ["Ge", 0.4768, 0.7245, 0.9754], ["Ge", 0.7169, 0.5502, 0.9893], ["O", 0.1886, 0.27, 0.6779], ["O", 0.9713, 0.6871, 0.7311], ["O", 0.1205, 0.6159, 0.4538], ["O", 0.9982, 0.1653, 0.5634], ["Al", 0.883, 0.9388, 0.8992], ["Al", 0.1266, 0.4916, 0.9065], ["Ti", 0.2386, 0.8234, 0.9332], ["O", 0.6473, 0.3002, 0.5735], ["Al", 0.2387, 0.4079, 0.8274], ["O", 0.5672, 0.8444, 0.659], ["O", 0.8757, 0.3785, 0.5554], ["Ti", 0.3466, 0.6391, 0.8679], ["O", 0.7477, 0.114, 0.8027], ["O", 0.9151, 0.2769, 0.8391], ["O", 0.4014, 0.1375, 0.8498], ["Al", 0.803, 0.3849, 0.6638], ["O", 0.3903, 0.9167, 0.7064], ["O", 0.9016, 0.6996, 0.6448], ["Ti", 0.9251, 0.2573, 0.898], ["O", 0.432, 0.8921, 0.4606], ["O", 0.238, 0.9444, 0.8995], ["O", 0.0642, 0.0256, 0.4995], ["Ti", 0.8369, 0.1777, 0.5566], ["Al", 0.0139, 0.0405, 0.7412], ["O", 0.8007, 0.4943, 0.7036], ["Ti", 0.9679, 0.3477, 0.7876], ["O", 0.5037, 0.2519, 0.6386], ["Al", 0.6185, 0.6376, 0.5013], ["O", 0.598, 0.3166, 0.8265], ["O", 0.8032, 0.3087, 0.7648], ["Al", 0.1745, 0.6825, 0.5422], ["O", 0.9344, 0.9273, 0.7625], ["O", 0.4795, 0.5617, 0.8615], ["O", 0.059, 0.714, 0.8065], ["O", 0.4948, 0.345, 0.8932], ["O", 0.5879, 0.6146, 0.9653], ["O", 0.7868, 0.1336, 0.6135], ["O", 0.9956, 0.146, 0.7821], ["O", 0.5998, 0.5652, 0.4554], ["O", 0.6284, 0.1236, 0.885], ["Ti", 0.4799, 0.2854, 0.5795], ["O", 0.5443, 0.0408, 0.6098], ["Al", 0.3576, 0.0479, 0.8985], ["O", 0.1373, 0.0861, 0.9851], ["Al", 0.744, 0.4545, 0.7542], ["O", 0.6061, 0.0986, 0.4604], ["O", 0.9276, 0.4865, 0.4779], ["O", 0.6054, 0.0514, 0.6832], ["O", 0.4813, 0.6936, 0.5192], ["O", 0.9699, 0.9559, 0.6126], ["O", 0.8816, 0.4941, 0.7868], ["O", 0.3071, 0.8963, 0.9782], ["Al", 0.6442, 0.0112, 0.7868], ["O", 0.8052, 0.9279, 0.6619], ["O", 0.1395, 0.9894, 0.7173], ["Al", 0.6873, 0.18, 0.9318], ["O", 0.7811, 0.2932, 0.9142], ["O", 0.7995, 0.8122, 0.5743], ["O", 0.2211, 0.4912, 0.7415], ["Al", 0.5285, 0.2194, 0.8622], ["O", 0.0909, 0.4184, 0.8144], ["O", 0.1045, 0.7662, 0.9591], ["O", 0.6059, 0.3625, 0.743], ["O", 0.3001, 0.1535, 0.7412], ["O", 0.0075, 0.2331, 0.9458], ["O", 0.345, 0.09, 0.6607], ["Al", 0.8935, 0.1261, 0.8222], ["Al", 0.5477, 0.3191, 0.6951], ["O", 0.6708, 0.9079, 0.749], ["O", 0.8043, 0.7439, 0.7967], ["Al", 0.0294, 0.714, 0.8618], ["O", 0.5745, 0.2103, 0.9655], ["O", 0.4092, 0.673, 0.6906], ["O", 0.1528, 0.3666, 0.5438], ["O", 0.5461, 0.1352, 0.7742], ["Al", 0.4689, 0.9827, 0.6585], ["Al", 0.8487, 0.5103, 0.8964], ["O", 0.2608, 0.7343, 0.756], ["O", 0.8969, 0.8894, 0.9701], ["O", 0.9849, 0.4264, 0.8992], ["Al", 0.4499, 0.8586, 0.811], ["O", 0.391, 0.3877, 0.4578], ["Ti", 0.4516, 0.7403, 0.6441], ["Al", 0.9445, 0.7825, 0.7747], ["Al", 0.2684, 0.9147, 0.5833], ["Ti", 0.0021, 0.4414, 0.5261], ["O", 0.7253, 0.5033, 0.861], ["O", 0.3051, 0.3076, 0.7931], ["O", 0.8738, 0.8862, 0.4679], ["O", 0.4305, 0.4257, 0.5506], ["O", 0.4761, 0.9542, 0.9072], ["O", 0.3678, 0.7753, 0.8457], ["Al", 0.665, 0.25, 0.781], ["O", 0.4904, 0.6305, 0.6076], ["O", 0.3695, 0.707, 0.9307], ["O", 0.459, 0.1654, 0.546], ["Al", 0.61, 0.9632, 0.8826], ["Al", 0.035, 0.2624, 0.6875], ["O", 0.0546, 0.5857, 0.5403], ["O", 0.7259, 0.7368, 0.7094], ["O", 0.3858, 0.9238, 0.5462], ["Al", 0.6373, 0.1496, 0.6407], ["Ti", 0.3841, 0.1301, 0.7891], ["O", 0.3313, 0.1759, 0.9262], ["O", 0.6342, 0.547, 0.5443], ["O", 0.3753, 0.3746, 0.9723], ["Al", 0.6698, 0.7393, 0.7635], ["O", 0.3646, 0.9749, 0.7905], ["O", 0.2588, 0.7492, 0.4963], ["Ti", 0.0416, 0.9917, 0.5613], ["O", 0.8065, 0.5258, 0.9474], ["Al", 0.6779, 0.9037, 0.6938], ["O", 0.9931, 0.8481, 0.8821], ["Al", 0.8008, 0.5962, 0.8193], ["Ti", 0.7281, 0.4383, 0.5722], ["Al", 0.5071, 0.0217, 0.5581], ["O", 0.8591, 0.0185, 0.5402], ["O", 0.903, 0.6232, 0.8636], ["O", 0.3534, 0.8655, 0.6248], ["O", 0.2515, 0.2002, 0.4862], ["O", 0.505, 0.7666, 0.7699], ["Ti", 0.244, 0.3347, 0.735], ["O", 0.2757, 0.5612, 0.8189], ["Ti", 0.8572, 0.6514, 0.6956], ["Al", 0.3992, 0.8203, 0.5061], ["O", 0.7221, 0.7478, 0.491], ["Al", 0.3922, 0.7754, 0.7308], ["O", 0.3177, 0.3187, 0.605], ["O", 0.1558, 0.637, 0.8853], ["O", 0.7774, 0.0708, 0.9516], ["Al", 0.4575, 0.5805, 0.5589], ["O", 0.6895, 0.2797, 0.6717], ["O", 0.2503, 0.403, 0.8844], ["O", 0.9408, 0.3333, 0.6546], ["Al", 0.8677, 0.8326, 0.623], ["O", 0.5791, 0.9316, 0.8282], ["O", 0.7722, 0.2127, 0.5046], ["O", 0.7472, 0.4764, 0.6233], ["O", 0.2862, 0.5856, 0.5624], ["Al", 0.2776, 0.4265, 0.5684], ["O", 0.9094, 0.0843, 0.8764], ["O", 0.9611, 0.119, 0.6909], ["O", 0.1841, 0.0463, 0.574], ["Al", 0.2795, 0.0288, 0.7082], ["Al", 0.8887, 0.0554, 0.6485], ["O", 0.065, 0.3208, 0.7382], ["O", 0.1491, 0.8246, 0.5648], ["Ti", 0.1213, 0.211, 0.5193], ["O", 0.3919, 0.3338, 0.6987], ["O", 0.1718, 0.5015, 0.9577], ["Al", 0.3548, 0.3218, 0.9178], ["Ti", 0.7638, 0.8888, 0.5287], ["O", 0.0237, 0.2838, 0.489], ["O", 0.6217, 0.9492, 0.5316], ["Al", 0.5814, 0.4463, 0.8594], ["Al", 0.3319, 0.2474, 0.6553], ["O", 0.7396, 0.8954, 0.8942], ["Ti", 0.1785, 0.6201, 0.7757], ["O", 0.6763, 0.5803, 0.779]]}, "structure_after_r2scan": {"lattice_angstrom": [[11.361, 0.0, 0.0], [0.0, 11.361, 0.0], [0.0, 0.0, 32.11]], "sites_fractional": [["Ge", 0.9862, 0.9858, 0.4524], ["Ge", 0.2877, 0.2763, 0.4397], ["Ge", 0.0083, 0.5178, 0.4345], ["Ge", 0.2249, 0.717, 0.4425], ["Ge", 0.5092, 1.0, 0.435], ["Ge", 0.718, 0.2034, 0.4514], ["Ge", 0.4881, 0.4775, 0.4317], ["Ge", 0.7747, 0.7781, 0.4413], ["Ge", 0.1273, 0.3708, 0.3993], ["Ge", 0.3782, 0.1263, 0.396], ["Ge", 0.1223, 0.875, 0.4042], ["Ge", 0.3716, 0.6232, 0.3962], ["Ge", 0.6302, 0.354, 0.3993], ["Ge", 0.8765, 0.1231, 0.4055], ["Ge", 0.6328, 0.8746, 0.3945], ["Ge", 0.8725, 0.6321, 0.3954], ["Ge", 0.9984, 0.247, 0.3562], ["Ge", 0.246, 0.9987, 0.3557], ["Ge", 0.0025, 0.7562, 0.3538], ["Ge", 0.246, 0.4979, 0.3529], ["Ge", 0.5022, 0.2464, 0.3517], ["Ge", 0.7578, 0.0045, 0.354], ["Ge", 0.5002, 0.7488, 0.3535], ["Ge", 0.7461, 0.4954, 0.3552], ["Ge", 0.125, 0.125, 0.3096], ["Ge", 0.375, 0.375, 0.3096], ["Ge", 0.125, 0.625, 0.3096], ["Ge", 0.375, 0.875, 0.3096], ["Ge", 0.625, 0.125, 0.3096], ["Ge", 0.875, 0.375, 0.3096], ["Ge", 0.625, 0.625, 0.3096], ["Ge", 0.875, 0.875, 0.3096], ["Ge", 0.0, 0.0, 0.2654], ["Ge", 0.25, 0.25, 0.2654], ["Ge", 0.0, 0.5, 0.2654], ["Ge", 0.25, 0.75, 0.2654], ["Ge", 0.5, 0.0, 0.2654], ["Ge", 0.75, 0.25, 0.2654], ["Ge", 0.5, 0.5, 0.2654], ["Ge", 0.75, 0.75, 0.2654], ["Ge", 0.125, 0.375, 0.2211], ["Ge", 0.375, 0.125, 0.2211], ["Ge", 0.125, 0.875, 0.2211], ["Ge", 0.375, 0.625, 0.2211], ["Ge", 0.625, 0.375, 0.2211], ["Ge", 0.875, 0.125, 0.2211], ["Ge", 0.625, 0.875, 0.2211], ["Ge", 0.875, 0.625, 0.2211], ["Ge", 0.0, 0.25, 0.1769], ["Ge", 0.25, 0.0, 0.1769], ["Ge", 0.0, 0.75, 0.1769], ["Ge", 0.25, 0.5, 0.1769], ["Ge", 0.5, 0.25, 0.1769], ["Ge", 0.75, 0.0, 0.1769], ["Ge", 0.5, 0.75, 0.1769], ["Ge", 0.75, 0.5, 0.1769], ["Ge", 0.125, 0.125, 0.1327], ["Ge", 0.375, 0.375, 0.1327], ["Ge", 0.125, 0.625, 0.1327], ["Ge", 0.375, 0.875, 0.1327], ["Ge", 0.625, 0.125, 0.1327], ["Ge", 0.875, 0.375, 0.1327], ["Ge", 0.625, 0.625, 0.1327], ["Ge", 0.875, 0.875, 0.1327], ["Ge", 0.9933, 0.0063, 0.0927], ["Ge", 0.2495, 0.2499, 0.091], ["Ge", 0.9961, 0.5011, 0.0848], ["Ge", 0.2503, 0.7452, 0.0894], ["Ge", 0.5072, 0.9967, 0.0855], ["Ge", 0.7471, 0.2555, 0.0861], ["Ge", 0.4983, 0.5062, 0.0876], ["Ge", 0.7451, 0.7554, 0.0846], ["Ge", 0.1204, 0.3577, 0.0444], ["Ge", 0.3817, 0.1357, 0.0479], ["Ge", 0.1194, 0.8782, 0.0546], ["Ge", 0.3652, 0.621, 0.041], ["Ge", 0.629, 0.3952, 0.0415], ["Ge", 0.8747, 0.1219, 0.045], ["Ge", 0.6138, 0.8679, 0.0316], ["Ge", 0.8776, 0.6399, 0.0385], ["Ge", 0.0328, 0.2, 0.9997], ["Ge", 0.2424, 0.008, 0.0163], ["Ge", 0.0025, 0.7911, 0.9994], ["Ge", 0.2569, 0.4669, 0.0017], ["Ge", 0.4855, 0.2777, 0.0038], ["Ge", 0.7826, 0.9787, 0.998], ["Ge", 0.4764, 0.716, 0.9834], ["Ge", 0.7229, 0.5484, 0.9937], ["O", 0.1824, 0.2698, 0.6804], ["O", 0.9554, 0.6944, 0.7323], ["O", 0.1198, 0.6096, 0.4563], ["O", 0.9845, 0.1741, 0.5641], ["Al", 0.878, 0.9362, 0.8981], ["Al", 0.1229, 0.4868, 0.9086], ["Ti", 0.2492, 0.8313, 0.9383], ["O", 0.652, 0.2893, 0.5741], ["Al", 0.2343, 0.4054, 0.8299], ["O", 0.5598, 0.8425, 0.661], ["O", 0.8681, 0.3792, 0.5576], ["Ti", 0.3398, 0.6348, 0.8718], ["O", 0.74, 0.1139, 0.8048], ["O", 0.9078, 0.2763, 0.8415], ["O", 0.3959, 0.1416, 0.8536], ["Al", 0.7948, 0.3826, 0.6671], ["O", 0.3842, 0.9177, 0.7107], ["O", 0.8871, 0.7003, 0.6461], ["Ti", 0.9214, 0.2544, 0.8999], ["O", 0.4315, 0.8955, 0.4645], ["O", 0.2344, 0.9497, 0.9038], ["O", 0.0503, 0.031, 0.5012], ["Ti", 0.8127, 0.188, 0.557], ["Al", 0.0068, 0.0407, 0.7438], ["O", 0.7913, 0.4942, 0.7062], ["Ti", 0.9623, 0.3469, 0.7899], ["O", 0.501, 0.2538, 0.6414], ["Al", 0.6114, 0.638, 0.5042], ["O", 0.5948, 0.3169, 0.8292], ["O", 0.7972, 0.3088, 0.7676], ["Al", 0.1752, 0.6692, 0.5435], ["O", 0.9315, 0.9308, 0.7696], ["O", 0.4738, 0.5587, 0.8668], ["O", 0.0532, 0.7094, 0.8083], ["O", 0.4939, 0.343, 0.8965], ["O", 0.592, 0.6149, 0.9724], ["O", 0.7778, 0.1347, 0.6174], ["O", 0.9886, 0.151, 0.7836], ["O", 0.5916, 0.5583, 0.4601], ["O", 0.6247, 0.1221, 0.8877], ["Ti", 0.4779, 0.2754, 0.5818], ["O", 0.5348, 0.0432, 0.6123], ["Al", 0.3538, 0.052, 0.9017], ["O", 0.1307, 0.0833, 0.9892], ["Al", 0.7379, 0.4547, 0.7569], ["O", 0.6081, 0.0957, 0.4624], ["O", 0.9234, 0.4866, 0.479], ["O", 0.5958, 0.0485, 0.6861], ["O", 0.4748, 0.6924, 0.5226], ["O", 0.9577, 0.9602, 0.6148], ["O", 0.8766, 0.4936, 0.7895], ["O", 0.3131, 0.9049, 0.9831], ["Al", 0.636, 0.0107, 0.7894], ["O", 0.7974, 0.9269, 0.6653], ["O", 0.1319, 0.9884, 0.7203], ["Al", 0.6853, 0.1776, 0.9342], ["O", 0.7785, 0.2917, 0.9171], ["O", 0.7936, 0.8168, 0.5753], ["O", 0.2166, 0.4906, 0.7453], ["Al", 0.5263, 0.2188, 0.8644], ["O", 0.0865, 0.4156, 0.8178], ["O", 0.1118, 0.7716, 0.9615], ["O", 0.5986, 0.3625, 0.7459], ["O", 0.2906, 0.1514, 0.7449], ["O", 0.0041, 0.228, 0.9476], ["O", 0.3386, 0.0904, 0.6644], ["Al", 0.8865, 0.1257, 0.8231], ["Al", 0.5415, 0.3178, 0.6977], ["O", 0.6641, 0.907, 0.752], ["O", 0.7984, 0.7436, 0.8003], ["Al", 0.0268, 0.7099, 0.8639], ["O", 0.5738, 0.2076, 0.9685], ["O", 0.4029, 0.6746, 0.6943], ["O", 0.148, 0.3566, 0.5439], ["O", 0.5373, 0.1348, 0.7779], ["Al", 0.4589, 0.9801, 0.6604], ["Al", 0.8452, 0.507, 0.8989], ["O", 0.2584, 0.7354, 0.7611], ["O", 0.8968, 0.8872, 0.9747], ["O", 0.981, 0.4224, 0.9022], ["Al", 0.443, 0.8566, 0.8157], ["O", 0.3828, 0.3885, 0.4599], ["Ti", 0.4429, 0.7388, 0.6468], ["Al", 0.9379, 0.7828, 0.7777], ["Al", 0.2569, 0.9036, 0.5867], ["Ti", 0.9971, 0.4358, 0.5266], ["O", 0.7206, 0.5027, 0.8644], ["O", 0.3013, 0.3068, 0.7957], ["O", 0.8654, 0.8882, 0.47], ["O", 0.4343, 0.4153, 0.5541], ["O", 0.4702, 0.9552, 0.9101], ["O", 0.3626, 0.7736, 0.8515], ["Al", 0.658, 0.2501, 0.783], ["O", 0.4768, 0.6263, 0.6106], ["O", 0.3748, 0.7082, 0.9383], ["O", 0.4535, 0.1602, 0.5469], ["Al", 0.6044, 0.9622, 0.8856], ["Al", 0.0286, 0.2623, 0.6901], ["O", 0.0518, 0.5754, 0.542], ["O", 0.7124, 0.735, 0.7123], ["O", 0.3755, 0.9188, 0.5498], ["Al", 0.6313, 0.1468, 0.6441], ["Ti", 0.3751, 0.1289, 0.7924], ["O", 0.3288, 0.177, 0.9312], ["O", 0.627, 0.5477, 0.5478], ["O", 0.3749, 0.3764, 0.9748], ["Al", 0.6634, 0.7388, 0.767], ["O", 0.3575, 0.9741, 0.7965], ["O", 0.2549, 0.7449, 0.4974], ["Ti", 0.0196, 0.016, 0.5642], ["O", 0.8077, 0.5258, 0.9504], ["Al", 0.6685, 0.9017, 0.6965], ["O", 0.9881, 0.8437, 0.8838], ["Al", 0.7961, 0.5951, 0.8222], ["Ti", 0.7214, 0.4369, 0.5743], ["Al", 0.4955, 0.0158, 0.561], ["O", 0.8377, 0.0293, 0.5422], ["O", 0.9003, 0.6195, 0.8664], ["O", 0.3488, 0.8701, 0.6294], ["O", 0.2443, 0.1967, 0.4843], ["O", 0.4984, 0.7657, 0.7744], ["Ti", 0.2382, 0.3327, 0.7374], ["O", 0.2749, 0.5581, 0.8223], ["Ti", 0.8441, 0.6529, 0.6969], ["Al", 0.3926, 0.819, 0.5086], ["O", 0.7152, 0.7472, 0.4926], ["Al", 0.3872, 0.7765, 0.7345], ["O", 0.3133, 0.3079, 0.6058], ["O", 0.1519, 0.6309, 0.8874], ["O", 0.7754, 0.0694, 0.9545], ["Al", 0.4527, 0.5745, 0.5611], ["O", 0.6837, 0.2759, 0.6763], ["O", 0.2476, 0.3996, 0.8871], ["O", 0.9342, 0.3356, 0.6582], ["Al", 0.8583, 0.8351, 0.6247], ["O", 0.5737, 0.9305, 0.8315], ["O", 0.7675, 0.2245, 0.5035], ["O", 0.734, 0.4697, 0.6261], ["O", 0.2853, 0.5685, 0.561], ["Al", 0.276, 0.4126, 0.5676], ["O", 0.9045, 0.0814, 0.877], ["O", 0.9532, 0.119, 0.6941], ["O", 0.1699, 0.0333, 0.5771], ["Al", 0.2718, 0.0279, 0.7109], ["Al", 0.878, 0.0564, 0.6517], ["O", 0.0614, 0.322, 0.7404], ["O", 0.1579, 0.7966, 0.5716], ["Ti", 0.1125, 0.2075, 0.5158], ["O", 0.3855, 0.3306, 0.7013], ["O", 0.1696, 0.4997, 0.9597], ["Al", 0.3533, 0.3214, 0.9205], ["Ti", 0.7538, 0.8918, 0.5298], ["O", 0.0164, 0.285, 0.4865], ["O", 0.609, 0.9427, 0.5344], ["Al", 0.5775, 0.4454, 0.8623], ["Al", 0.3252, 0.2458, 0.6574], ["O", 0.7339, 0.8944, 0.8976], ["Ti", 0.1781, 0.6179, 0.7794], ["O", 0.6705, 0.5794, 0.7828]]}, "definitions": "The barrier for holes is the channel's valence edge less the insulator's, and that for electrons is the insulator's conduction edge less the channel's. By our own rule, the glass's valence edge passes over one filled level for every 20 anions, which in oxides usually puts it 0.2 to 0.7 eV under the highest, and with nitrogen can put it further. Its conduction edge passes over up to as many empty levels that are spread over fewer than ten atoms.", "run_times": ["r²SCAN and HSE06 on the channel's crystal in our DFT code (8 atoms): 44 s on 16 vCPUs (Intel Xeon).", "melt, quench and vibrations of the glass with PET-MAD, 6 runs (114 atoms): 2,612 to 3,048 s each on 4 vCPUs (AMD EPYC).", "r²SCAN relaxation of the glass in our DFT code, 6 runs (114 atoms): 104 to 600 s each on 16 vCPUs (AMD EPYC, Intel Xeon).", "levels of the glass in our DFT code, once with HSE06 and twice with dielectric-dependent PBE0, 6 runs (114 atoms): 201 to 953 s each on 16 vCPUs (AMD EPYC).", "melt and quench of the insulator on the channel with PET-MAD, 10 runs (247 atoms): 846 to 2,100 s each on 16 vCPUs (AMD EPYC, Intel Xeon).", "r²SCAN relaxation of the stack in our DFT code, 10 runs (247 atoms): 188 to 564 s each on 16 vCPUs (AMD EPYC, Intel Xeon)."]}